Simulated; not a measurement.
{"formula": "ZrTi2W", "space_group": "P4/mmm", "property": "Bader charges", "method": {"name": "r²SCAN, with Bader's analysis of an all-electron density by linearised augmented plane waves (LAPW), on the structure that was relaxed by PAW", "program": "The DFT code, after a first analysis in the DFT code", "known_error": "LAPW is used since a first analysis by PAW showed a very flat density between the atoms. There a small change of the density can create, remove or multiply the electrons outside the atoms, and the DFT code warns that even a small error or strain can change an atom's charge by over 1 e. We give no figure for LAPW's own error, and these values are for one functional, one volume and one k-mesh, and for its default basis. A larger basis can still change or remove a faint maximum."}, "notes": ["A Bader charge is not an oxidation state: in a salt it's usually smaller, and in an alloy it also counts how the atoms share the space.", "Our own script averages the atoms' charges, and gives any maximum of the density on a bond between two like atoms of a non-metal or metalloid to those atoms.", "Electrons between the atoms, as in an electride, count as an atom's unless the density has a maximum there.", "The values leave out spin–orbit coupling."], "structure": {"cell": {"a": 3.245, "c": 6.876}, "sites": [["Zr", "1a", 0, 0, 0], ["Ti", "2h", 0.5, 0.5, 0.2897], ["W", "1b", 0, 0, 0.5]], "relaxed_in": "r²SCAN", "starting_structure": "a calculated one from the Alexandria database"}, "values": {"mean_charges_e": {"Zr": 0.13, "Ti": 0.79, "W": -1.71}, "mean_basin_volumes_Å3": {"Zr": 21.9, "Ti": 12.8, "W": 24.8}}, "ground_state": {"method": "r²SCAN", "program": "dft", "energy_above_hull_meV_per_atom": 128, "magnetic_order": "none"}, "notes_on_the_results": {"notes": ["LAPW finds no maxima of the density that belong to no atom, but a small change of the density could create some.", "A run by PAW on the same build, with a cutoff of 700 eV, has no electrons outside the atoms, and the same charges within 0.01 e."]}, "run_times": {"this_property": ["r²SCAN single point with Bader charges (4 atoms, 2,880 k-points): 17 s on 4 vCPUs (AMD EPYC).", "r²SCAN all-electron LAPW single point with Bader charges (4 atoms, 2,880 k-points): 1.7 min on 4 vCPUs (Intel Xeon).", "r²SCAN single point with Bader charges (4 atoms, 2,880 k-points, 700 eV cutoff): 23 s on 4 vCPUs (Intel Xeon).", "Together these used 9.6 vCPU-minutes."]}}